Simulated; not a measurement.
{"formula": "MgZnSnF6", "space_group": "P312", "property": "Bader charges", "method": {"name": "r²SCAN, with Bader's analysis of the density", "program": "our DFT code", "known_error": "In our tests on over 100 crystals, our DFT code's and VASP's mean charges of an element differed by 0.01 e in the median, and by about 0.3 e at most, in perchlorates, where our DFT code's match a calculation with all the electrons."}, "notes": ["A Bader charge is not an oxidation state: in a salt it's usually smaller, and in an alloy it also counts how the atoms share the space.", "Our own script averages the atoms' charges, and gives any maximum of the density on a bond between two like atoms of a non-metal or metalloid to those atoms.", "The values leave out spin–orbit coupling.", "The remaining notes are on the crystal's structure and ground state.", "The gap of a halide in r²SCAN is typically 25 to 35% too narrow, by our tests."], "structure": {"cell": {"a": 5.294, "c": 5.104}, "sites": [["Mg", "1a", 0, 0, 0], ["Zn", "1c", "1/3", "2/3", 0], ["Sn", "1f", "2/3", "1/3", 0.5], ["F", "6l", 0.0284, 0.3273, 0.2137]], "relaxed_in": "r²SCAN", "starting_structure": "a calculated one from the Alexandria database"}, "values": {"mean_charges_e": {"Mg": 1.79, "Zn": 1.51, "Sn": 1.71, "F": -0.83}, "mean_basin_volumes_Å3": {"Mg": 4.5, "Zn": 8.6, "Sn": 20.1, "F": 15.1}}, "ground_state": {"method": "r²SCAN", "program": "our DFT code", "energy_above_hull_meV_per_atom": 57, "magnetic_order": "none"}, "run_times": {"this_property": ["Our DFT code, r²SCAN single point with Bader charges (9 atoms, 392 k-points): 11 s on 4 vCPUs (AMD EPYC)."]}}